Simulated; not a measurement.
{"formula": "Mg2MnTe3", "space_group": "Cc", "property": "effective masses", "method": {"name": "r²SCAN+rVV10 without spin–orbit coupling or phonons, as the bare bands' conductivity masses, averaged over each edge's carriers at 300 K", "program": "The DFT code and BoltzTraP2 26.3.1", "known_error": "We have no test on magnets, whose masses depend strongly on the functional."}, "notes": ["A carrier's mass is the harmonic mean over directions.", "The distance to the next band is the least at one k-point, among the states within 0.1 eV of the edge.", "The masses are averaged over magnetic domains.", "Spin–orbit coupling on its heavy atoms can change the masses markedly.", "The moments are held in their order, which a real crystal may have lost at 300 K. Another order, even of nearly the same energy, can halve or double a heavy mass.", "The remaining notes are on the crystal's structure and ground state.", "Without a U, the gap in r²SCAN+rVV10 of a compound with moments on an open d shell can be several times too narrow.", "With spin–orbit coupling a gap in r²SCAN+rVV10 is usually too narrow, so it needn't be nearer the real one than the gap without.", "r²SCAN+rVV10 can choose the wrong magnetic order, or give one to a crystal that really has none."], "caution": "The crystal's structure or ground state is in some doubt; see the notes after the results.", "values": {"electron_mass_mₑ": 1.4, "electron_masses_by_direction_mₑ": {"at 18° from c": 1.1, "along b": 1.5, "at 18° from the normal to the bc plane": 1.7}, "electron_density_of_states_mass_mₑ": 1.3, "effective_density_of_conduction_states_at_300_K_per_cm3": 3.6e+19, "distance_to_the_next_conduction_band_of_its_spin_eV": 0.03, "hole_mass_mₑ": 1.7, "hole_masses_by_direction_mₑ": {"at 5° from a": 1.3, "along b": 1.4, "at 5° from the normal to the ab plane": 4.7}, "hole_density_of_states_mass_mₑ": 4.9, "effective_density_of_valence_states_at_300_K_per_cm3": 2.7e+20, "distance_to_the_next_valence_band_of_its_spin_eV": 0.0}, "structure": {"cell": {"a": 7.832, "b": 13.558, "c": 7.817, "beta": 109.44}, "sites": [["Mg", "4a", 0, 0.0835, 0], ["Mg", "4a", -0.0004, 0.2514, 0.4998], ["Mn", "4a", 0.4997, 0.0822, 0.5], ["Te", "4a", 0.1217, 0.4197, 0.3702], ["Te", "4a", 0.1229, 0.2532, 0.8773], ["Te", "4a", 0.13, 0.0839, 0.3776]], "relaxed_in": "r²SCAN+rVV10", "starting_structure": "a calculated one from the Alexandria database"}, "ground_state": {"method": "r²SCAN+rVV10", "program": "dft", "energy_above_hull_meV_per_atom": 16, "magnetic_order": "antiferromagnetic"}, "notes_on_the_results": {"notes": ["The magnetic cell is twice as large as the crystal's primitive cell. That folds the bands, so the next band can be the same one, brought from another wavevector.", "The remaining notes are on the crystal's structure and ground state.", "The ground state's band edges weren't searched for again with spin–orbit coupling, so its gap with that may be too wide."]}, "run_times": {"this_property": ["r²SCAN+rVV10 single point with band energies, 7 runs (24 atoms, 60 k-points, spin-polarised): from 54 s (bands at 1 k-point) to 10 min (bands at 288 k-points) on 16 vCPUs (AMD EPYC), summing to 43 min.", "BoltzTraP2, band interpolation and Boltzmann transport (24 atoms, 32 bands, 697 irreducible k-points): 50 s on 4 vCPUs (AMD EPYC).", "Together these used 12 vCPU-hours."]}}